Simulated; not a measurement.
{"property": "core-level binding energies and their shifts (XPS)", "surface": "bare W(110)", "species": "What this step leaves on the surface.", "step": "Dissociative adsorption, on bare W(110): MoO₂Cl₂ dissociates at its bond to Cl", "equation": "MoO₂Cl₂ → MoO₂Cl* + Cl*", "notation": "A star marks what is bound to the surface.", "molecules": ["MoO₂Cl₂, dichlorodioxomolybdenum"], "structure_from": "r²SCAN+rVV10 in our DFT code relaxed it, after a search with a learned potential. In that functional the step's energy is -5.66 eV, where a negative one is downhill. That doesn't show that the step occurs, and the product may have lower forms.", "series": ["Core levels after a step on several surfaces: MoO₂Cl₂ dissociates at its bond to Cl, changing the surface", "Core levels after a step on bare W(110): a precursor of Mo dissociates at its bond to Cl, changing the rest of the precursor", "Core levels after a step on bare W(110): MoO₂Cl₂ dissociates at its bond to L, changing which ligand L reacts", "Core levels after a step on bare W(110): MoO₂Cl₂ loses one Cl after another, the first as it arrives from the gas, changing the number of ligands already lost"], "slab": "The slab was cut from the bulk crystal, with 4 atomic layers. The lowest 2 are held at the bulk's places. Here its cell has 64 W, Mo, 2 O and 2 Cl in all, on 1.13 nm², which makes 0.88 of the added species per nm².", "definition": "A binding energy is the energy that takes one electron out of that atom's core shell, with the other electrons relaxed and the nuclei held, as in the main line of an X-ray photoelectron spectrum (XPS). It counts from the Fermi level. For a shift from a gas, the clean face's work function is added. A shift is this line less the other, so that a positive one is a higher binding energy. Its initial-state part is the change in the depth of the shell's Kohn–Sham level without a hole, and its final-state part is the rest, which is negative where the hole is better screened. Satellites, multiplets and vibrations are left out.", "method": "Plane-wave PAW DFT in VASP 6.6.1, in r²SCAN, RPBE and PBEsol, all on that one structure, with a cutoff of 450 eV, real-space projectors, Gaussian smearing of 0.15 eV, a Γ-centred 3×3 mesh, and the Coulomb kernel cut off across the vacuum. The PAW files are W_sv_GW, Mo_sv, O and Cl_GW. Each energy is the difference of two self-consistent total energies, with and without the hole (ΔSCF). The hole is spherical and has no spin, and the rest of the core is frozen. The runs have no spin. The electron goes to the Fermi level. Our own classical correction, for a charge and its mirror image with the calculated dipole, takes out the repulsion of the hole's periodic images. Charges are Bader's, from critic2, and count the hole's own. They're only a rough guide to a shift, since a hole makes its atom's basin swell, and the border between two atoms of one element moves easily. So a species' gain of Bader electrons overstates what the hole draws from the slab, most of all where its atom is bonded to the surface. A bond here is a distance within about 0.4 Å of the sum of two covalent radii.", "scale": "The calculation gives only differences, so each functional is made to match one measured line of each element, which no shift depends on: Mo 3d5/2 at 227.9 eV from the Fermi level in molybdenum (as given by the X-Ray Data Booklet); Cl 2p3/2 at 207.39 eV in HCl gas (as given by Beach, 1985); O 1s at 539.9 eV in H2O gas (as given by Ozaki et al., 2016); W 4f7/2 at 31.4 eV from the Fermi level in tungsten (as given by the X-Ray Data Booklet).", "known_errors": "Our lab check was on faces of metals, clean and with atoms or small molecules. r²SCAN missed 19 measured shifts of the substrate's own top atoms by 0.07 eV on average, or 20% of their mean size (RPBE by 0.06 eV and PBEsol by 0.06 eV), and by 0.1 at most, and had the right sign in 15 of the 15 of 0.2 eV or more. It missed 34 binding energies by 0.20 eV on average, or 0.05% (RPBE by 0.26 eV and PBEsol by 0.27 eV), and by 0.7 at most. In a change of those from one species or surface to another it missed by 0.29 eV, or 23% of the changes' mean size. That met our own marks. It had no case like this one, with such a species on this sort of substrate, so these values' errors may be larger. A transition metal's own line in a compound is less sure: r²SCAN missed 6 measured shifts of Ti, Cr, Fe and Co between gases by 0.45 eV on average, or 18% (HSE06 by 0.30 eV). The scale of Mo is set in a metallic crystal, and carries over to other materials less well. On such scales r²SCAN's binding energies of gases were off from measurements by -0.1 to +0.1 eV for Sn, -1.2 to -0.3 eV for Ti, -1.1 to -0.3 eV for Cr, +0.3 to +0.4 eV for Fe and +0.2 to +0.9 eV for Co (at most 0.3%), and no other element was tested. A distance between such a line and another element's has that error too, and shifts between like compounds should be surer. On the molecules by which we chose the PAW files, r²SCAN's shifts differed on average from those of all-electron PySCF, whose whole core relaxes, by 0.17 eV for Mo (3%; 4 molecules; 0.04 eV in the final-state part alone), 0.09 eV for Cl (3%; 7 molecules; 0.03 eV in the final-state part alone), 0.03 eV for O (2%; 8 molecules; 0.05 eV in the final-state part alone) and 0.07 eV for W (1%; 4 molecules; 0.03 eV in the final-state part alone). In tests on Al, Cu or Ru, a line moved by 0.02 eV on average and 0.07 at most with the holes twice as far apart, at the same coverage (6 holes, in PBEsol); by 0.01 eV on average and 0.02 at most with a finer k-mesh (6 holes, in PBEsol); by 0.04 eV on average and 0.14 at most with a cutoff of 600 eV and exact projectors (6 holes, in r²SCAN). At the top of a tall species the holes' distance moved one by 0.11 eV. No thicker slab of a metal was tested. No shift of a surface species from a free molecule was checked against measurements, and such a one also has the error of the face's vacuum level. The lines are for this coverage, and include the field of the species in the other cells. In three PBEsol tests outside metals, a quarter of the coverage moved a line by 0.14 to 0.37 eV, or 14 to 27% of the species' change to the vacuum level. A line also depends on its structure: bonds 0.02 Å shorter moved one molecule's Hf 4f by 0.22 eV.", "substrate": {"about": "Its own lines are of a hole in a supercell of 64 atoms of the bulk crystal, at the slab's calculated lattice. The scales' crystals have lattices of their own, so even a pure metal's line can differ a little from the one that sets its scale.", "binding_energy_eV": {"W 4f7/2": {"r²SCAN": 31.39, "RPBE": 31.39, "PBEsol": 31.39}}, "clean_face's_work_function_eV": {"r²SCAN": 4.92, "RPBE": 4.68, "PBEsol": 4.92}, "work_function_with_the_species_in_r²SCAN_eV": 5.21}, "lines": [{"line": "Mo 3d5/2", "atom": "Mo1", "which_is": "Mo in ClMoO2, bonded to 2 O and Cl, and to W of the surface", "atoms_like_it_with_itself": 1, "bond_lengths_ang": {"O": [1.88, 1.95], "Cl": [2.29], "surface W": [2.47]}, "height_over_the_clean_face's_outermost_heavy_atom_ang": 2.1, "binding_energy_eV": {"r²SCAN": 228.54, "RPBE": 228.45, "PBEsol": 228.44}, "shifts": [{"from": "free MoO2Cl2's Mo bonded to 2 O and 2 Cl", "eV": {"r²SCAN": -6.16, "RPBE": -6.02, "PBEsol": -5.79}, "initial-state_part_in_r²SCAN_eV": -2.15, "final-state_part_in_r²SCAN_eV": -4.01}], "in_r²SCAN": {"bader_charge_without_and_with_the_hole_e": [1.3, 0.89], "species'_gain_of_bader_electrons_with_the_hole": 1.24, "correction_for_the_hole's_images_already_included_eV": 0.0}}, {"line": "Cl 2p3/2", "atom": "Cl2", "which_is": "Cl, bonded to 3 W of the surface", "atoms_like_it_with_itself": 1, "bond_lengths_ang": {"surface W": [2.47, 2.57, 2.59]}, "height_over_the_clean_face's_outermost_heavy_atom_ang": 1.9, "binding_energy_eV": {"r²SCAN": 199.53, "RPBE": 199.59, "PBEsol": 199.62}, "shifts": [{"from": "free MoO2Cl2's Cl bonded to Mo", "eV": {"r²SCAN": -2.1, "RPBE": -2.16, "PBEsol": -2.04}, "initial-state_part_in_r²SCAN_eV": 0.8, "final-state_part_in_r²SCAN_eV": -2.9}], "in_r²SCAN": {"bader_charge_without_and_with_the_hole_e": [-0.61, -0.11], "species'_gain_of_bader_electrons_with_the_hole": 0.56, "correction_for_the_hole's_images_already_included_eV": 0.0}}, {"line": "O 1s", "atom": "O3", "which_is": "O in ClMoO2, bonded to Mo, and to 2 W of the surface", "atoms_like_it_with_itself": 1, "bond_lengths_ang": {"Mo": [1.95], "surface W": [2.04, 2.19]}, "height_over_the_clean_face's_outermost_heavy_atom_ang": 1.6, "binding_energy_eV": {"r²SCAN": 530.59, "RPBE": 530.66, "PBEsol": 530.86}, "shifts": [{"from": "free MoO2Cl2's O bonded to Mo", "eV": {"r²SCAN": -2.89, "RPBE": -2.9, "PBEsol": -2.69}, "initial-state_part_in_r²SCAN_eV": -0.02, "final-state_part_in_r²SCAN_eV": -2.87}], "in_r²SCAN": {"bader_charge_without_and_with_the_hole_e": [-1.13, -0.77], "species'_gain_of_bader_electrons_with_the_hole": 0.77, "correction_for_the_hole's_images_already_included_eV": 0.0}}, {"line": "O 1s", "atom": "O4", "which_is": "O in ClMoO2, bonded to Mo, and to W of the surface", "atoms_like_it_with_itself": 1, "bond_lengths_ang": {"Mo": [1.88], "surface W": [1.92]}, "height_over_the_clean_face's_outermost_heavy_atom_ang": 2.1, "binding_energy_eV": {"r²SCAN": 529.92, "RPBE": 530.01, "PBEsol": 530.21}, "shifts": [{"from": "free MoO2Cl2's O bonded to Mo", "eV": {"r²SCAN": -3.55, "RPBE": -3.55, "PBEsol": -3.34}, "initial-state_part_in_r²SCAN_eV": -0.56, "final-state_part_in_r²SCAN_eV": -2.99}], "in_r²SCAN": {"bader_charge_without_and_with_the_hole_e": [-1.02, -0.71], "species'_gain_of_bader_electrons_with_the_hole": 0.83, "correction_for_the_hole's_images_already_included_eV": 0.0}}, {"line": "Cl 2p3/2", "atom": "Cl5", "which_is": "Cl in ClMoO2, bonded to Mo", "atoms_like_it_with_itself": 1, "bond_lengths_ang": {"Mo": [2.29]}, "height_over_the_clean_face's_outermost_heavy_atom_ang": 3.9, "binding_energy_eV": {"r²SCAN": 197.94, "RPBE": 198.03, "PBEsol": 198.04}, "shifts": [{"from": "free MoO2Cl2's Cl bonded to Mo", "eV": {"r²SCAN": -3.68, "RPBE": -3.71, "PBEsol": -3.61}, "initial-state_part_in_r²SCAN_eV": -1.27, "final-state_part_in_r²SCAN_eV": -2.41}], "in_r²SCAN": {"bader_charge_without_and_with_the_hole_e": [-0.55, 0.02], "species'_gain_of_bader_electrons_with_the_hole": 0.78, "correction_for_the_hole's_images_already_included_eV": -0.08}}, {"line": "W 4f7/2", "atom": "W6", "which_is": "surface W bonded to 10 W, and to Cl of the species", "atoms_like_it_with_itself": 3, "bond_lengths_ang": {"W": "2.70 to 3.17", "species Cl": [2.57]}, "height_over_the_clean_face's_outermost_heavy_atom_ang": 0.0, "binding_energy_eV": {"r²SCAN": 31.22, "RPBE": 31.23, "PBEsol": 31.24}, "shifts": [{"from": "the substrate's own line", "eV": {"r²SCAN": -0.17, "RPBE": -0.17, "PBEsol": -0.15}, "initial-state_part_in_r²SCAN_eV": 0.03, "final-state_part_in_r²SCAN_eV": -0.2}], "in_r²SCAN": {"bader_charge_without_and_with_the_hole_e": [0.12, -0.43], "range_of_the_like_atoms'_initial-state_shifts_from_this_one_eV": [-0.07, 0.01], "correction_for_the_hole's_images_already_included_eV": 0.0}}, {"line": "W 4f7/2", "atom": "W7", "which_is": "surface W bonded to 10 W, and to O of the species", "atoms_like_it_with_itself": 1, "bond_lengths_ang": {"W": "2.68 to 3.28", "species O": [2.19]}, "height_over_the_clean_face's_outermost_heavy_atom_ang": 0.0, "binding_energy_eV": {"r²SCAN": 31.2, "RPBE": 31.21, "PBEsol": 31.22}, "shifts": [{"from": "the substrate's own line", "eV": {"r²SCAN": -0.2, "RPBE": -0.18, "PBEsol": -0.17}, "initial-state_part_in_r²SCAN_eV": -0.08, "final-state_part_in_r²SCAN_eV": -0.12}], "in_r²SCAN": {"bader_charge_without_and_with_the_hole_e": [0.19, -0.38], "correction_for_the_hole's_images_already_included_eV": 0.0}}, {"line": "W 4f7/2", "atom": "W8", "which_is": "surface W bonded to 10 W, and to O of the species", "atoms_like_it_with_itself": 2, "bond_lengths_ang": {"W": "2.69 to 3.22", "species O": [2.04]}, "height_over_the_clean_face's_outermost_heavy_atom_ang": 0.1, "binding_energy_eV": {"r²SCAN": 31.55, "RPBE": 31.53, "PBEsol": 31.54}, "shifts": [{"from": "the substrate's own line", "eV": {"r²SCAN": 0.16, "RPBE": 0.14, "PBEsol": 0.15}, "initial-state_part_in_r²SCAN_eV": 0.3, "final-state_part_in_r²SCAN_eV": -0.14}], "in_r²SCAN": {"bader_charge_without_and_with_the_hole_e": [0.37, -0.2], "range_of_the_like_atoms'_initial-state_shifts_from_this_one_eV": [0.0, 0.12], "correction_for_the_hole's_images_already_included_eV": 0.0}}, {"line": "W 4f7/2", "atom": "W9", "which_is": "surface W bonded to 10 W, and to Mo of the species", "atoms_like_it_with_itself": 1, "bond_lengths_ang": {"W": "2.67 to 3.28", "species Mo": [2.47]}, "height_over_the_clean_face's_outermost_heavy_atom_ang": 0.0, "binding_energy_eV": {"r²SCAN": 30.89, "RPBE": 30.92, "PBEsol": 30.93}, "shifts": [{"from": "the substrate's own line", "eV": {"r²SCAN": -0.5, "RPBE": -0.47, "PBEsol": -0.46}, "initial-state_part_in_r²SCAN_eV": -0.47, "final-state_part_in_r²SCAN_eV": -0.03}], "in_r²SCAN": {"bader_charge_without_and_with_the_hole_e": [0.0, -0.63], "correction_for_the_hole's_images_already_included_eV": 0.0}}], "agreement_of_the_functionals": {"shifts_whose_sign_they_agree_on": 9, "shifts_whose_sign_they_disagree_on": 0, "their_mean_span": "0.13 eV, or 6% of the shifts' mean size"}, "clean_face's_top_atoms'_binding_energies_in_r²SCAN_eV": ["W bonded to 10 W, 0.0 Å deep: 31.16", "W bonded to 14 W, 2.2 Å deep: 31.40"], "structure": {"about": "In Å, with z along the outward normal. The atoms with lines are numbered, and the rest of the species and the slab's nearest atoms follow.", "cell_ang": [[10.951, 0.0, 0.0], [-3.65, 10.325, 0.0], [0.0, 0.0, 21.0]], "atoms": ["Mo1 0.00 0.00 0.00", "Cl2 -1.32 4.38 -0.14", "O3 0.39 -1.86 -0.41", "O4 -1.64 0.92 0.06", "Cl5 1.26 0.42 1.87", "W6 -2.85 3.56 -2.03", "W7 -1.05 -1.64 -2.05", "W8 1.73 -1.67 -1.94", "W9 0.88 1.01 -2.07", "W -1.95 0.95 -1.83", "W -0.01 3.53 -2.05", "W -1.01 6.12 -2.03", "W -1.92 -2.92 -4.24", "W 1.77 2.28 -4.27", "W -3.73 -1.62 -2.08", "W -3.72 2.23 -4.22", "W -1.90 4.83 -4.22", "W -0.10 -0.33 -4.22", "W -3.78 6.09 -2.08", "W -5.54 3.54 -2.06", "W 3.59 0.95 -2.06", "W 4.45 -1.63 -2.07", "W 0.84 -2.91 -4.20", "W 2.65 -0.32 -4.22", "W -4.63 4.82 -4.22", "W -2.82 -0.35 -4.23", "W -0.99 2.25 -4.21", "W 2.66 3.54 -2.10", "W -2.83 -4.20 -2.08", "W 3.56 -2.89 -4.23", "W -4.65 0.95 -2.07"]}, "run_times": ["the ground state of a slab in VASP, in PBEsol and then RPBE and then r²SCAN (69 atoms): 8,884 s on 16 vCPUs (AMD EPYC).", "a core hole of a slab in VASP, in PBEsol and then RPBE and then r²SCAN, 9 runs (69 atoms): 3,723 to 17,270 s each on 16 vCPUs (AMD EPYC)."]}